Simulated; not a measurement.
{"molecule": "Rh(hfac)(cod)", "what": "The cross section and rate for the ionisation of (1,5-cyclooctadiene)(hexafluoroacetylacetonato)rhodium by electrons, with its polarisability, in the gas", "formula": "C13H13F6O2Rh", "ligands": {"hfac": "hexafluoroacetylacetonato", "cod": "1,5-cyclooctadiene"}, "about": "Each species is calculated as one molecule in vacuum, in its lowest form found. Molecules are chosen to fill series, and some have never been made.", "series": ["The ions of Rh(cod)X, in the gas", "The ions of Rh(hfac)L (L neutral), in the gas"], "method": {"structure": "The lowest form found of the neutral, a singlet, from starts that the learned potential OrbMol-v2 proposed. It was relaxed in ωB97X-D3(BJ), in PySCF.", "cross_section": "The binary-encounter-Bethe (BEB) model of Kim and Rudd (Phys. Rev. A 50, 3954), a formula with no fitted constant, on the binding and kinetic energies of Hartree–Fock orbitals from PySCF 2.15.1. Those are in def2-TZVP. The level with the largest share (94%) of the orbital that ωB97X-D3(BJ)'s ion lacks is moved to ωB97M-V's vertical ionisation energy, as is any that lies above that, and the others keep Hartree–Fock's energies, which are often too deep. The rates depend strongly on those levels, so they're rougher than the peak. It's the total over all the ions that a collision gives, but leaves out excitation followed by autoionisation. Orbitals of like energies are listed together. Atoms beyond Ne have that basis uncontracted, and SBKJC core potentials, after Huo and Kim (Chem. Phys. Lett. 319, 576). Ionisation from those cores is left out.", "on_G₀W₀'s_levels": "The same sum, on ωB97X-D3(BJ)'s orbitals in that basis, with their binding energies from PySCF's G₀W₀ (density-fitted, by analytic continuation), and with no level moved. Each estimates a band of the photoelectron spectrum, without spin–orbit coupling, though beyond about 20 eV a real band often breaks up into satellites. Levels that DFT puts deeper than 40 eV only keep DFT's energies, and are marked so. A level's make-up is Löwdin's, in the free atoms' orbitals.", "dipole_and_polarisability": "ωB97M-V without its VV10 term, in PySCF, with all electrons in x2c-TZVPPall and diffuse functions. The polarisability is the electronic part alone, from the dipole in small static fields."}, "checks_against_measurements": ["On 1 measured peak cross section of a transition metal's compound, BEB on Hartree–Fock's levels is off by 0.30 Å² (2.0%), but that is too few to judge. BEB on G₀W₀'s levels is off by 9.7%.", "The rates, and the cross sections away from the peak, aren't checked.", "On 23 measured first photoelectron bands of transition metals' compounds (mostly closed shells), G₀W₀ is off by a mean of 0.25 eV (2.6%) and at most 0.7 eV, which passes the limit of 5% that was set beforehand. Their deeper levels aren't checked.", "On 16 measured polarisabilities (of hydrides, halides, three metallocenes and OsO4), ωB97M-V is off by a mean of 0.31 Å³ (3.6%), which passes the limit of 6% that was set beforehand, as do its trends. It had no case like this one, so this counts as unchecked."], "vertical_ionisation_energy_eV": {"ωB97M-V": 7.76, "PBE0-D3(BJ)": 7.65, "r²SCAN-D4": 7.63, "B2GP-PLYP-D3(BJ)": 8.01}, "Hartree–Fock_orbitals_[binding_eV,kinetic_eV,electrons]": [[9.7, 50.5, 2], [10.0, 67.9, 2, "moved to the ionisation energy"], [10.5, 64.2, 2], [10.7, 40.6, 4], [10.9, 55.5, 2], [11.5, 76.5, 2], [12.8, 38.3, 2], [12.8, 42.7, 2], [13.0, 48.4, 2], [13.8, 40.0, 2], [13.9, 31.0, 2], [14.1, 55.0, 2], [14.4, 33.9, 2], [14.6, 40.2, 2], [15.4, 53.4, 2], [15.7, 38.9, 2], [16.1, 30.7, 2], [16.4, 30.2, 2], [16.4, 53.7, 2], [16.5, 43.3, 2], [16.9, 65.1, 2], [17.3, 35.9, 2], [17.5, 27.6, 2], [17.9, 94.5, 4], [18.2, 67.8, 2], [18.3, 89.3, 6], [18.4, 78.3, 2], [18.8, 34.6, 2], [19.0, 69.3, 2], [19.5, 55.5, 2], [19.5, 80.6, 4], [19.6, 63.1, 2], [19.8, 74.0, 2], [20.7, 59.2, 2], [20.9, 36.2, 2], [21.1, 65.8, 2], [22.6, 37.1, 2], [22.6, 74.8, 8], [23.6, 60.3, 2], [24.7, 67.6, 2], [25.1, 37.3, 2], [26.0, 38.5, 2], [26.9, 69.1, 2], [28.1, 64.5, 2], [28.9, 38.3, 4], [29.8, 50.0, 2], [30.9, 35.6, 2], [38.6, 71.0, 4], [44.7, 105.1, 8], [47.2, 91.2, 4], [63.9, 64.8, 6], [101.4, 43.2, 2], [306.6, 435.9, 22], [313.5, 436.5, 4], [560.1, 794.4, 4], [716.9, 1013.4, 12]], "BEB_cross_section_Å²": {"8 eV": 0.032, "10 eV": 0.349, "12 eV": 1.32, "15 eV": 3.77, "20 eV": 9.71, "30 eV": 21.4, "50 eV": 33.2, "70 eV": 37.2, "100 eV": 38.1, "200 eV": 32.6, "500 eV": 20.3, "1000 eV": 12.6}, "its_peak": {"eV": 92, "Å²": 38.2}, "BEB_rate_coefficient_for_Maxwellian_electrons_m³_per_s": {"kT = 2 eV": {"value": 7.7e-16, "with_the_methods'_highest_and_lowest_ionisation_energies": [7.2e-16, 8e-16]}, "kT = 3 eV": {"value": 5.7e-15, "with_the_methods'_highest_and_lowest_ionisation_energies": [5.5e-15, 5.8e-15]}, "kT = 5 eV": {"value": 3.8e-14, "with_the_methods'_highest_and_lowest_ionisation_energies": [3.7e-14, 3.8e-14]}, "kT = 10 eV": {"value": 2.2e-13, "with_the_methods'_highest_and_lowest_ionisation_energies": [2.1e-13, 2.2e-13]}}, "on_G₀W₀'s_levels": {"G₀W₀_levels_[binding_eV,kinetic_eV,electrons,make-up]": [[7.9, 70.1, 2, "83% Rh 4d"], [8.7, 57.7, 2, "37% C 2p, 34% Rh 4d"], [8.7, 72.9, 2, "83% Rh 4d"], [8.9, 67.5, 2, "74% Rh 4d"], [9.7, 52.3, 2, "41% C 2p, 40% Rh 4d"], [10.0, 47.2, 2, "59% C 2p, 20% O 2p"], [10.1, 38.4, 2, "78% C 2p"], [11.3, 54.8, 2, "38% C 2p, 31% O 2p"], [11.8, 37.6, 4, "70% C 2p, 24% H 1s"], [12.0, 62.5, 2, "51% O 2p, 20% C 2p"], [12.7, 41.5, 2, "62% C 2p"], [12.9, 31.4, 2, "57% C 2p, 39% H 1s"], [13.2, 35.5, 4, "70% C 2p, 21% H 1s"], [13.8, 62.4, 2, "54% O 2p, 21% C 2p"], [14.3, 58.3, 2, "41% C 2p, 27% F 2p"], [14.5, 49.0, 2, "66% C 2p, 21% F 2p"], [14.7, 75.1, 2, "50% F 2p, 27% O 2p"], [14.8, 61.8, 2, "42% F 2p, 33% C 2p"], [14.9, 45.8, 2, "49% C 2p, 24% F 2p"], [15.1, 29.4, 2, "67% C 2p, 26% H 1s"], [15.3, 95.6, 4, "98% F 2p"], [15.7, 46.5, 2, "50% C 2p, 22% F 2p"], [15.7, 56.0, 2, "40% C 2p, 37% F 2p"], [15.8, 86.4, 6, "86% F 2p"], [16.0, 34.0, 2, "58% C 2p, 22% H 1s"], [16.1, 61.7, 2, "47% F 2p, 27% C 2p"], [16.8, 79.2, 8, "85% F 2p"], [16.9, 31.6, 2, "50% C 2p, 28% H 1s"], [17.0, 58.2, 2, "41% O 2p, 32% C 2p"], [17.6, 29.9, 2, "51% C 2p, 27% H 1s"], [18.0, 53.5, 2, "35% O 2p, 23% C 2p"], [18.3, 63.1, 2, "36% F 2p, 35% C 2p"], [18.5, 36.3, 2, "46% C 2p, 28% C 2s"], [19.9, 37.7, 2, "41% C 2p, 31% C 2s"], [20.3, 76.0, 8, "71% F 2p"], [20.8, 60.0, 2, "43% F 2p, 39% C 2p"], [21.8, 38.2, 2, "45% C 2s, 32% C 2p"], [21.9, 70.8, 2, "47% F 2p, 24% C 2p"], [22.5, 39.5, 2, "45% C 2s, 34% C 2p"], [23.6, 70.9, 2, "36% F 2p, 23% C 2s"], [24.4, 65.1, 2, "29% C 2p, 26% C 2s"], [24.7, 39.2, 4, "63% C 2s"], [25.3, 50.9, 2, "48% C 2s, 31% C 2p"], [26.3, 36.1, 2, "67% C 2s"], [32.4, 71.9, 4, "56% O 2s"], [38.1, 105.4, 8, "82% F 2s"], [40.8, 89.4, 4, "68% F 2s, 21% C 2s"], [56.4, 65.2, 6, "98% Rh 4p", "DFT's"], [89.8, 43.9, 2, "97% Rh 4s", "DFT's"], [280.6, 435.5, 22, "99% C 1s", "DFT's"], [286.7, 435.9, 4, "100% C 1s", "DFT's"], [523.9, 793.8, 4, "100% O 1s", "DFT's"], [675.0, 1012.8, 12, "100% F 1s", "DFT's"]], "BEB_cross_section_Å²": {"8 eV": 0.0168, "10 eV": 0.728, "12 eV": 2.4, "15 eV": 6.07, "20 eV": 14.4, "30 eV": 28.4, "50 eV": 41.3, "70 eV": 45.3, "100 eV": 45.6, "200 eV": 38.3, "500 eV": 23.6, "1000 eV": 14.6}, "its_peak": {"eV": 86, "Å²": 45.9}, "BEB_rate_coefficient_for_Maxwellian_electrons_m³_per_s": {"kT = 2 eV": 1.3e-15, "kT = 3 eV": 9.1e-15, "kT = 5 eV": 5.6e-14, "kT = 10 eV": 2.9e-13}, "agreement": "Its first level, at 7.87 eV, is 1% above ωB97M-V's vertical ionisation energy without its spin–orbit shift. Its peak is 20% above that on Hartree–Fock's levels, and its rate at kT = 3 eV is 59% above theirs."}, "in_ωB97M-V": {"dipole_moment_D": 3.7, "mean_polarisability_Å³": 29.1}, "atoms_in_ωB97X-D3(BJ)_Å": "Rh 0.000 0.000 0.000; F -4.641 0.955 0.266; C -3.931 1.805 -0.494; F -4.429 3.038 -0.303; F -4.127 1.478 -1.780; C -2.428 1.700 -0.141; O -1.963 0.553 -0.351; C -1.778 2.839 0.356; C -0.421 2.851 0.707; C 0.191 4.172 1.229; F 0.775 3.974 2.420; F 1.127 4.612 0.372; F -0.721 5.147 1.377; O 0.418 1.918 0.653; H -2.352 3.754 0.473; C 2.232 -1.113 -1.619; C 1.137 -2.182 -1.783; C -0.196 -1.717 -1.210; C -0.627 -1.996 0.096; C 0.172 -2.736 1.150; C 1.627 -2.246 1.242; C 1.745 -0.764 0.908; C 2.043 -0.272 -0.372; H 3.237 -1.572 -1.626; H 2.200 -0.430 -2.482; H 1.435 -3.126 -1.302; H 1.009 -2.415 -2.850; H -0.973 -1.469 -1.942; H -1.707 -1.956 0.277; H -0.327 -2.567 2.117; H 0.133 -3.826 0.969; H 2.009 -2.417 2.260; H 2.281 -2.826 0.574; H 1.951 -0.096 1.752; H 2.470 0.737 -0.425", "run_times": ["ωB97X-D3(BJ) relaxations of a neutral species, with its vibrations, and its single points in four functionals and with spin–orbit coupling, and its ions at that structure, its Hartree–Fock orbitals and its dipole in small fields, in PySCF (35 atoms): 4,620 s on 32 vCPUs (AMD EPYC).", "ωB97X-D3(BJ) single points of a neutral and its cation, with the neutral's Hartree–Fock orbitals and G0W0 levels, in PySCF (35 atoms): 4,721 s on 60 vCPUs (AMD EPYC)."]}